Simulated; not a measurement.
{"formula": "CsCO2N6", "space_group": "P2_1/c", "property": "spin–orbit splittings at the band edges", "method": {"name": "r²SCAN with spin–orbit coupling", "program": "dft", "known_error": "In our tests on 11 semiconductors with no atom heavier than tellurium, r²SCAN's split-off energies were typically 5% under the measured ones (in Carrier and Wei, arXiv:cond-mat/0403409), while its gaps are usually too narrow, and its spin splittings have had only one test against measurement (Sakano et al., arXiv:1205.3005)."}, "notes": ["The bands, and so the gap, were made self-consistent with spin–orbit coupling, with no atom moved.", "The crystal has an inversion, which with time reversal keeps every level twofold, so no band's spins are split.", "Coordinates of k are in the reciprocal axes of the conventional cell.", "The remaining notes are on the crystal's structure and ground state.", "The gap in r²SCAN is typically 20 to 30% too narrow, by our tests."], "values": {"r²SCAN_gap_without_the_coupling_eV": 3.46, "r²SCAN_gap_with_the_coupling_eV": 3.46, "valence_top_at": "near k = (0.5, 0, −0.42)", "conduction_bottom_at": "near k = (0.38, 0, −0.29)", "valence_spin_splitting_meV": 0, "valence_spin_splitting_coefficient_α_eV_Å": 0, "conduction_spin_splitting_meV": 0, "conduction_spin_splitting_coefficient_α_eV_Å": 0}, "structure": {"cell": {"a": 5.666, "b": 12.574, "c": 8.842, "beta": 92.12}, "sites": [["Cs", "4e", 0.2102, 0.1472, 0.0693], ["C", "4e", 0.4121, 0.5356, 0.0273], ["O", "4e", 0.3018, 0.607, 0.5653], ["O", "4e", 0.4869, 0.1666, 0.7416], ["N", "4e", 0.1071, 0.6411, 0.0308], ["N", "4e", 0.1776, 0.5706, 0.7892], ["N", "4e", 0.1979, 0.631, 0.1666], ["N", "4e", 0.2396, 0.5821, 0.9403], ["N", "4e", 0.3388, 0.6178, 0.7049], ["N", "4e", 0.3875, 0.5668, 0.169]], "relaxed_in": "r²SCAN", "starting_structure": "a measured one from the Crystallography Open Database"}, "ground_state": {"method": "r²SCAN", "program": "dft", "energy_above_hull_meV_per_atom": 679, "magnetic_order": "none"}, "notes_on_the_results": {"notes": ["Without the coupling, neither edge is a threefold level that lies clear of the other bands, so no split-off energy is given."]}, "run_times": {"this_property": ["r²SCAN+SOC single point with band energies (40 atoms, 16 k-points, with a search for the band edges over many further k-points): 32 s on 16 vCPUs (AMD EPYC)."]}}